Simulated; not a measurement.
{"material": "Si₀.₀₉₃₇₅Ge₀.₉₀₆₂₅/ZnSe on GaAs(110)", "family": "junctions between semiconductors of different families", "design": {"substrate": "GaAs", "face": "110", "first": "Si0.09375Ge0.90625", "second": "ZnSe"}, "junction": "Si₀.₀₉₃₇₅Ge₀.₉₀₆₂₅/ZnSe on GaAs(110)", "substrate": "GaAs", "face": "110", "method": "VASP. Each layer is strained to the substrate's lattice and relaxed in r²SCAN+rVV10. Its band edges are HSE06's, plus the shift that spin–orbit coupling gives the valence edge in r²SCAN. A superlattice of the two, relaxed in r²SCAN, lines them up. An alloy's conduction edge is the centre of its lowest unfolded valley. Its valence edge comes from the centre of its cell's three top levels, split again by the standard three-band formula, with its parents' calculated splitting under this strain and the cell's own strength of spin–orbit coupling.", "check_against_measurements": {"summary": "Against 14 measured junctions between families, the barrier for holes missed by 0.38 eV on average and by up to 0.75. Ten have germanium or its tin alloy as one side, six of them from one laboratory, and all ten steps came out too large in size. Only two join a III–V to a II–VI, and both came out about 0.2 eV too small. The other two, with silicon and copper chloride, came out 0.6 eV too small, and silicon-rich layers were left out of these rules after that was seen. Ten were measured on (001), where the offset depends on the interface's make-up, and all were calculated on (110). Barriers for electrons missed by 0.34 on average, their changes were no better than predicting none, and the gaps weren't scored.", "properties": {"barrier for holes": {"bar": "missed, with values 0.38 eV off on average against a bar of 0.34, though its error in a change is 0.17 where predicting no change has 0.49", "least_change_taken_as_resolved": "0.65 eV"}}, "failed": {"barrier for electrons": "an error in a change of 0.34 eV, against a bar of 0.17 and 0.33 for predicting no change"}}, "limits": "The atoms are at rest and the interfaces abrupt. Each layer is taken as coherent and uniform, whether or not it could be grown so. This method's gaps are mostly too small, by up to about 0.3 eV in cubic III–V compounds, 0.5 in cubic II–VI ones and 0.9 in ZnO, so it can close a narrow gap that is really open. Real interfaces between families mix and dope each other, which is left out. Against the centre of the top levels in cells of 256 atoms, in r²SCAN without spin–orbit coupling, an alloy's valence edge was mostly within 0.04 eV, but up to 0.12 too low in alloys of very unlike anions, whose highest, partly localised level lay up to 0.18 above it. The small cell also mixes the valleys, so the conduction edge can lie 0.3 eV above the cell's lowest level, and is then uncertain by about 0.1.", "definition": "A barrier is the step in energy that a carrier meets in passing from the first layer into the second, as the mean of the superlattice's two interfaces. For electrons it is the second layer's conduction edge less the first's, and for holes the first layer's valence edge less the second's.", "barriers_eV": {"HSE06": {"electrons": 0.04, "holes": 1.579}, "HSE06 with spin–orbit coupling": {"electrons": 0.04, "holes": 1.533}}, "alignment_as_calculated": "of type I, with both carriers in the first layer, though its smaller barrier is near enough to zero for the method's error to change the type", "first_layer": {"material": "Si0.09375Ge0.90625", "cell": "one special quasirandom structure of 32 atoms", "unstrained_a_by_Vegards_law_A": 5.63, "mean_strain_in_plane_percent": 0.37, "strain_along_growth_axis_percent": -0.21, "mean_tensile_stress_in_plane_GPa": 0.7, "mean_bond_lengths_A": {"Ge–Ge": 2.449, "Si–Ge": 2.413, "Si–Si": 2.371}, "band_gap_eV": {"HSE06": 0.821, "HSE06 with spin–orbit coupling": 0.745}, "HSE06_valleys_above_conduction_edge_eV": {"L": [0.02, 0.0, 0.06, 0.07], "Δ": [0.19, 0.19, 0.2], "Γ": [0.26], "X": [0.32, 0.34, 0.31]}, "splitting_of_top_two_valence_bands_from_its_parents_under_this_strain_eV": 0.031, "small_cells_own_highest_level_above_the_valence_edge_eV": 0.005, "structure_before_relaxing": {"cell_A": [[7.992, 0.0, 0.0], [0.0, 11.302, 0.0], [0.0, 0.0, 7.944]], "symbols": ["Si", "Si", "Ge", "Ge", "Ge", "Ge", "Si", "Ge", "Ge", "Ge", "Ge", "Ge", "Ge", "Ge", "Ge", "Ge", "Ge", "Ge", "Ge", "Ge", "Ge", "Ge", "Ge", "Ge", "Ge", "Ge", "Ge", "Ge", "Ge", "Ge", "Ge", "Ge"], "positions_A": [[0.0, 0.0, 0.993], [0.0, 1.413, 2.979], [1.998, 2.826, 2.979], [1.998, 4.238, 0.993], [0.0, 0.0, 4.965], [0.0, 1.413, 6.951], [1.998, 2.826, 6.951], [1.998, 4.238, 4.965], [0.0, 5.651, 0.993], [0.0, 7.064, 2.979], [1.998, 8.476, 2.979], [1.998, 9.889, 0.993], [0.0, 5.651, 4.965], [0.0, 7.064, 6.951], [1.998, 8.476, 6.951], [1.998, 9.889, 4.965], [3.996, 0.0, 0.993], [3.996, 1.413, 2.979], [5.994, 2.826, 2.979], [5.994, 4.238, 0.993], [3.996, 0.0, 4.965], [3.996, 1.413, 6.951], [5.994, 2.826, 6.951], [5.994, 4.238, 4.965], [3.996, 5.651, 0.993], [3.996, 7.064, 2.979], [5.994, 8.476, 2.979], [5.994, 9.889, 0.993], [3.996, 5.651, 4.965], [3.996, 7.064, 6.951], [5.994, 8.476, 6.951], [5.994, 9.889, 4.965]]}, "structure_after_relaxing": {"cell_A": [[7.992, 0.0, 0.0], [0.0, 11.302, 0.0], [0.0, 0.0, 7.946]], "symbols": ["Si", "Si", "Ge", "Ge", "Ge", "Ge", "Si", "Ge", "Ge", "Ge", "Ge", "Ge", "Ge", "Ge", "Ge", "Ge", "Ge", "Ge", "Ge", "Ge", "Ge", "Ge", "Ge", "Ge", "Ge", "Ge", "Ge", "Ge", "Ge", "Ge", "Ge", "Ge"], "positions_A": [[0.004, 0.027, 1.015], [0.001, 1.393, 2.953], [1.967, 2.794, 2.975], [1.994, 4.21, 0.97], [0.004, 0.028, 4.943], [0.028, 1.415, 6.98], [1.993, 2.817, 6.956], [1.99, 4.204, 4.989], [0.005, 5.641, 0.989], [0.005, 7.059, 2.98], [1.994, 8.481, 2.976], [1.966, 9.921, 0.998], [0.005, 5.641, 4.97], [-0.0, 7.066, 6.952], [1.989, 8.488, 6.957], [1.992, 9.898, 4.962], [3.991, 0.004, 0.989], [3.995, 1.415, 2.979], [6.026, 2.794, 2.974], [5.998, 4.234, 0.996], [3.991, 0.004, 4.97], [3.968, 1.438, 6.953], [5.999, 2.816, 6.956], [6.003, 4.227, 4.961], [3.991, 5.636, 0.993], [3.991, 7.065, 2.976], [5.998, 8.481, 2.976], [6.025, 9.928, 0.994], [3.992, 5.635, 4.966], [3.996, 7.073, 6.956], [6.002, 8.489, 6.957], [5.999, 9.905, 4.966]]}}, "second_layer": {"material": "ZnSe", "cell": "four atoms", "unstrained_a_by_Vegards_law_A": 5.647, "mean_strain_in_plane_percent": 0.07, "strain_along_growth_axis_percent": -0.04, "mean_tensile_stress_in_plane_GPa": 0.1, "mean_bond_lengths_A": {"Zn–Se": 2.446}, "band_gap_eV": {"HSE06": 2.44, "HSE06 with spin–orbit coupling": 2.318}, "HSE06_valleys_above_conduction_edge_eV": {"Γ": [-0.0], "L": [1.22, 1.22, 1.23, 1.23], "X": [1.39, 1.39, 1.39], "Δ": [1.51, 1.51, 1.51]}, "r2SCAN_splitting_of_top_two_valence_bands_eV": 0.003, "structure_before_relaxing": {"cell_A": [[3.996, 0.0, 0.0], [0.0, 5.651, 0.0], [0.0, 0.0, 3.991]], "symbols": ["Zn", "Se", "Zn", "Se"], "positions_A": [[0.0, 0.0, 0.998], [0.0, 1.413, 2.994], [1.998, 2.826, 2.994], [1.998, 4.238, 0.998]]}, "structure_after_relaxing": {"cell_A": [[3.996, 0.0, 0.0], [0.0, 5.651, 0.0], [0.0, 0.0, 3.991]], "symbols": ["Zn", "Se", "Zn", "Se"], "positions_A": [[0.0, 0.0, 0.998], [0.0, 1.413, 2.994], [1.998, 2.826, 2.994], [1.998, 4.238, 0.998]]}}, "superlattice_before_relaxing": {"cell_A": [[7.992, 0.0, 0.0], [0.0, 11.302, 0.0], [0.0, 0.0, 31.856]], "symbols": ["Si", "Si", "Ge", "Ge", "Ge", "Ge", "Si", "Ge", "Ge", "Ge", "Ge", "Ge", "Ge", "Ge", "Ge", "Ge", "Ge", "Ge", "Ge", "Ge", "Ge", "Ge", "Ge", "Ge", "Ge", "Ge", "Ge", "Ge", "Ge", "Ge", "Ge", "Ge", "Si", "Si", "Ge", "Ge", "Ge", "Ge", "Si", "Ge", "Ge", "Ge", "Ge", "Ge", "Ge", "Ge", "Ge", "Ge", "Ge", "Ge", "Ge", "Ge", "Ge", "Ge", "Ge", "Ge", "Ge", "Ge", "Ge", "Ge", "Ge", "Ge", "Ge", "Ge", "Zn", "Se", "Zn", "Se", "Zn", "Se", "Zn", "Se", "Zn", "Se", "Zn", "Se", "Zn", "Se", "Zn", "Se", "Zn", "Se", "Zn", "Se", "Zn", "Se", "Zn", "Se", "Zn", "Se", "Zn", "Se", "Zn", "Se", "Zn", "Se", "Zn", "Se", "Zn", "Se", "Zn", "Se", "Zn", "Se", "Zn", "Se", "Zn", "Se", "Zn", "Se", "Zn", "Se", "Zn", "Se", "Zn", "Se", "Zn", "Se", "Zn", "Se", "Zn", "Se", "Zn", "Se", "Zn", "Se", "Zn", "Se"], "positions_A": [[0.004, 0.027, 1.015], [0.001, 1.393, 2.953], [1.967, 2.794, 2.975], [1.994, 4.21, 0.97], [0.004, 0.028, 4.943], [0.028, 1.415, 6.98], [1.993, 2.817, 6.956], [1.99, 4.204, 4.989], [0.005, 5.641, 0.989], [0.005, 7.059, 2.98], [1.994, 8.481, 2.976], [1.966, 9.921, 0.998], [0.005, 5.641, 4.97], [7.991, 7.066, 6.952], [1.989, 8.488, 6.957], [1.992, 9.898, 4.962], [3.991, 0.004, 0.989], [3.995, 1.415, 2.979], [6.026, 2.794, 2.974], [5.998, 4.234, 0.996], [3.991, 0.004, 4.97], [3.968, 1.438, 6.953], [5.999, 2.816, 6.956], [6.003, 4.227, 4.961], [3.991, 5.636, 0.993], [3.991, 7.065, 2.976], [5.998, 8.481, 2.976], [6.025, 9.928, 0.994], [3.992, 5.635, 4.966], [3.996, 7.073, 6.956], [6.002, 8.489, 6.957], [5.999, 9.905, 4.966], [0.004, 0.027, 8.961], [0.001, 1.393, 10.899], [1.967, 2.794, 10.92], [1.994, 4.21, 8.915], [0.004, 0.028, 12.888], [0.028, 1.415, 14.925], [1.993, 2.817, 14.902], [1.99, 4.204, 12.934], [0.005, 5.641, 8.935], [0.005, 7.059, 10.925], [1.994, 8.481, 10.921], [1.966, 9.921, 8.944], [0.005, 5.641, 12.915], [7.991, 7.066, 14.898], [1.989, 8.488, 14.903], [1.992, 9.898, 12.908], [3.991, 0.004, 8.935], [3.995, 1.415, 10.924], [6.026, 2.794, 10.92], [5.998, 4.234, 8.942], [3.991, 0.004, 12.915], [3.968, 1.438, 14.899], [5.999, 2.816, 14.901], [6.003, 4.227, 12.907], [3.991, 5.636, 8.938], [3.991, 7.065, 10.921], [5.998, 8.481, 10.921], [6.025, 9.928, 8.94], [3.992, 5.635, 12.912], [3.996, 7.073, 14.902], [6.002, 8.489, 14.903], [5.999, 9.905, 12.912], [0.0, 0.0, 16.889], [0.0, 1.413, 18.884], [1.998, 2.826, 18.884], [1.998, 4.238, 16.889], [0.0, 0.0, 20.88], [0.0, 1.413, 22.876], [1.998, 2.826, 22.876], [1.998, 4.238, 20.88], [0.0, 0.0, 24.872], [0.0, 1.413, 26.867], [1.998, 2.826, 26.867], [1.998, 4.238, 24.872], [0.0, 0.0, 28.863], [0.0, 1.413, 30.859], [1.998, 2.826, 30.859], [1.998, 4.238, 28.863], [0.0, 5.651, 16.889], [0.0, 7.064, 18.884], [1.998, 8.476, 18.884], [1.998, 9.889, 16.889], [0.0, 5.651, 20.88], [0.0, 7.064, 22.876], [1.998, 8.476, 22.876], [1.998, 9.889, 20.88], [0.0, 5.651, 24.872], [0.0, 7.064, 26.867], [1.998, 8.476, 26.867], [1.998, 9.889, 24.872], [0.0, 5.651, 28.863], [0.0, 7.064, 30.859], [1.998, 8.476, 30.859], [1.998, 9.889, 28.863], [3.996, 0.0, 16.889], [3.996, 1.413, 18.884], [5.994, 2.826, 18.884], [5.994, 4.238, 16.889], [3.996, 0.0, 20.88], [3.996, 1.413, 22.876], [5.994, 2.826, 22.876], [5.994, 4.238, 20.88], [3.996, 0.0, 24.872], [3.996, 1.413, 26.867], [5.994, 2.826, 26.867], [5.994, 4.238, 24.872], [3.996, 0.0, 28.863], [3.996, 1.413, 30.859], [5.994, 2.826, 30.859], [5.994, 4.238, 28.863], [3.996, 5.651, 16.889], [3.996, 7.064, 18.884], [5.994, 8.476, 18.884], [5.994, 9.889, 16.889], [3.996, 5.651, 20.88], [3.996, 7.064, 22.876], [5.994, 8.476, 22.876], [5.994, 9.889, 20.88], [3.996, 5.651, 24.872], [3.996, 7.064, 26.867], [5.994, 8.476, 26.867], [5.994, 9.889, 24.872], [3.996, 5.651, 28.863], [3.996, 7.064, 30.859], [5.994, 8.476, 30.859], [5.994, 9.889, 28.863]]}, "superlattice_after_relaxing": {"cell_A": [[7.992, 0.0, 0.0], [0.0, 11.302, 0.0], [0.0, 0.0, 31.856]], "symbols": ["Si", "Si", "Ge", "Ge", "Ge", "Ge", "Si", "Ge", "Ge", "Ge", "Ge", "Ge", "Ge", "Ge", "Ge", "Ge", "Ge", "Ge", "Ge", "Ge", "Ge", "Ge", "Ge", "Ge", "Ge", "Ge", "Ge", "Ge", "Ge", "Ge", "Ge", "Ge", "Si", "Si", "Ge", "Ge", "Ge", "Ge", "Si", "Ge", "Ge", "Ge", "Ge", "Ge", "Ge", "Ge", "Ge", "Ge", "Ge", "Ge", "Ge", "Ge", "Ge", "Ge", "Ge", "Ge", "Ge", "Ge", "Ge", "Ge", "Ge", "Ge", "Ge", "Ge", "Zn", "Se", "Zn", "Se", "Zn", "Se", "Zn", "Se", "Zn", "Se", "Zn", "Se", "Zn", "Se", "Zn", "Se", "Zn", "Se", "Zn", "Se", "Zn", "Se", "Zn", "Se", "Zn", "Se", "Zn", "Se", "Zn", "Se", "Zn", "Se", "Zn", "Se", "Zn", "Se", "Zn", "Se", "Zn", "Se", "Zn", "Se", "Zn", "Se", "Zn", "Se", "Zn", "Se", "Zn", "Se", "Zn", "Se", "Zn", "Se", "Zn", "Se", "Zn", "Se", "Zn", "Se", "Zn", "Se", "Zn", "Se"], "positions_A": [[0.001, 0.077, 1.091], [0.002, 1.556, 2.945], [1.964, 2.959, 2.998], [1.996, 4.282, 0.946], [0.007, 0.176, 4.929], [0.029, 1.568, 6.963], [1.993, 2.97, 6.975], [1.991, 4.351, 5.012], [0.0, 5.679, 1.09], [0.004, 7.234, 2.98], [1.994, 8.652, 2.984], [1.948, 9.979, 0.938], [0.007, 5.788, 4.959], [7.992, 7.217, 6.94], [1.99, 8.638, 6.97], [1.994, 10.047, 4.978], [3.998, 0.016, 1.09], [3.997, 1.585, 2.967], [6.03, 2.959, 2.986], [5.999, 4.281, 0.936], [3.992, 0.155, 4.956], [3.967, 1.591, 6.942], [5.999, 2.968, 6.968], [6.002, 4.377, 4.976], [3.999, 5.673, 1.102], [3.995, 7.244, 2.975], [6.001, 8.653, 2.996], [6.047, 9.975, 0.944], [3.991, 5.785, 4.953], [3.997, 7.223, 6.944], [6.003, 8.639, 6.972], [6.0, 10.058, 4.987], [0.005, 0.18, 8.939], [0.002, 1.543, 10.869], [1.966, 2.942, 10.934], [1.994, 4.362, 8.931], [0.005, 0.198, 12.855], [0.042, 1.49, 14.933], [1.997, 2.879, 14.832], [1.991, 4.369, 12.942], [0.004, 5.793, 8.922], [0.004, 7.208, 10.911], [1.993, 8.629, 10.932], [1.965, 10.073, 8.955], [0.007, 5.806, 12.904], [7.99, 7.111, 14.961], [1.994, 8.505, 14.796], [1.991, 10.07, 12.912], [3.992, 0.153, 8.92], [3.995, 1.563, 10.907], [6.026, 2.941, 10.932], [5.998, 4.385, 8.954], [3.989, 0.175, 12.906], [3.951, 1.493, 14.958], [5.992, 2.845, 14.804], [6.0, 4.398, 12.912], [3.991, 5.787, 8.922], [3.992, 7.217, 10.898], [5.998, 8.631, 10.934], [6.028, 10.08, 8.951], [3.988, 5.797, 12.883], [3.996, 7.11, 14.941], [5.996, 8.509, 14.794], [5.998, 10.08, 12.917], [0.007, -0.012, 16.799], [-0.004, 1.254, 18.915], [1.995, 2.645, 18.885], [1.997, 4.12, 16.873], [-0.003, -0.15, 20.906], [-0.001, 1.266, 22.895], [1.996, 2.677, 22.858], [1.996, 4.091, 20.86], [0.0, -0.144, 24.892], [0.001, 1.267, 26.894], [1.999, 2.678, 26.84], [1.997, 4.091, 24.851], [0.002, -0.179, 28.872], [0.001, 1.297, 30.888], [2.009, 2.804, 30.928], [2.0, 4.083, 28.829], [-0.01, 5.626, 16.827], [-0.001, 6.907, 18.923], [1.996, 8.308, 18.895], [1.998, 9.793, 16.922], [-0.003, 5.501, 20.909], [-0.0, 6.919, 22.893], [1.997, 8.329, 22.869], [1.996, 9.742, 20.876], [0.001, 5.502, 24.882], [0.001, 6.916, 26.873], [1.999, 8.324, 26.838], [1.997, 9.746, 24.857], [0.002, 5.482, 28.856], [0.002, 6.972, 30.824], [1.986, 8.473, 30.934], [2.002, 9.735, 28.822], [3.986, -0.011, 16.816], [3.996, 1.257, 18.926], [5.992, 2.655, 18.902], [5.991, 4.141, 16.927], [3.994, -0.153, 20.909], [3.995, 1.268, 22.891], [5.993, 2.675, 22.87], [5.992, 4.092, 20.88], [3.996, -0.147, 24.881], [3.997, 1.269, 26.869], [5.994, 2.677, 26.841], [5.995, 4.094, 24.857], [3.998, -0.167, 28.848], [3.998, 1.315, 30.822], [5.986, 2.804, 30.921], [5.995, 4.085, 28.826], [4.003, 5.633, 16.816], [3.993, 6.906, 18.919], [5.992, 8.311, 18.882], [5.992, 9.81, 16.913], [3.995, 5.502, 20.907], [3.994, 6.918, 22.894], [5.993, 8.328, 22.866], [5.992, 9.739, 20.871], [3.995, 5.502, 24.885], [3.996, 6.915, 26.879], [5.995, 8.325, 26.838], [5.994, 9.746, 24.856], [3.997, 5.492, 28.872], [3.997, 6.988, 30.846], [6.008, 8.473, 30.935], [5.993, 9.735, 28.823]]}, "run_times": ["r²SCAN+rVV10 relaxation of a strained layer in VASP, 2 runs (4 to 32 atoms): 47 to 2,188 s each on 16 vCPUs (AMD EPYC, Intel Xeon).", "r²SCAN and HSE06 levels of a strained layer in VASP, 2 runs (4 to 32 atoms): 163 to 3,160 s each on 16 vCPUs (AMD EPYC, Intel Xeon).", "r²SCAN levels of a strained layer, without and with spin–orbit coupling, in VASP, 2 runs (4 to 32 atoms): 51 to 796 s each on 16 vCPUs (AMD EPYC, Intel Xeon).", "r²SCAN relaxation of the superlattice in VASP (128 atoms): 2,119 s on 60 vCPUs (AMD EPYC)."]}